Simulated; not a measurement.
{"formula": "ScNiRuIn", "space_group": "F-43m", "property": "optical response and colour of a metal", "method": {"name": "r²SCAN", "program": "dft", "known_error": "In our tests on 21 metals, its reflectance near 633 nm missed the measured one by 4 percentage points in the median, but by 19 to 28 in copper, TiN and AuAl₂, and in an earlier test by 38 in VN."}, "notes": ["The spectrum is that of independent particles, without local fields or spin–orbit coupling. The free electrons' damping isn't calculated, but taken as 0.1 eV. The transitions between bands are smeared by 0.1 eV, and their lifetimes, which would smooth peaks and dips, are left out.", "A reflectance is a flat surface's at normal incidence, and the colour is that of its mirror reflection in daylight. They and ε are means over polarisations. The film is free-standing and has that mean ε, and the sunlight is AM1.5G. The sphere is far smaller than the wavelength, and a value for a range is a mean over photon energy. The dip is the lowest clear local minimum from 390 to 750 nm, and its place is only rough.", "The lowest plasmon is taken as the first energy at which ε₁ rises through zero with an ε₂ under 2, or under 5 if that zero is sharp. The strongest peak of energy loss can lie far higher. Over 8 eV ε₁ often grazes zero, so the plasmon can be many eV wide, and another zero could have counted. Its energy hasn't been tested against measurement."], "structure": {"cell": {"a": 6.316}, "sites": [["Sc", "4a", 0, 0, 0], ["Ni", "4c", 0.25, 0.25, 0.25], ["Ru", "4d", 0.75, 0.75, 0.75], ["In", "4b", 0.5, 0.5, 0.5]], "relaxed_in": "r²SCAN", "starting_structure": "a calculated one from the Open Quantum Materials Database"}, "values": {"unscreened_plasma_energy_of_free_electrons_eV": 3.03, "lowest_plasmon_eV": 13.61, "interband_onset_eV": null, "reflectance_percent": {"450 nm": 50, "550 nm": 46, "633 nm": 47, "650 nm": 48}, "permittivity_at_633_nm": {"ε1": 1.7, "ε2": 15}, "dip_in_reflectance": {"wavelength_nm": 600, "reflectance_percent": 45}, "interband_ε2": {"0.5 eV": 74, "0.75 eV": 65, "1 eV": 43, "1.25 eV": 26, "1.5 eV": 21, "2 eV": 15, "3 eV": 13, "5 eV": 8.4}, "colour_CIELAB": {"L*": 74, "a*": 2, "b*": -4, "C*": 4}, "sunlight_absorbed_by_an_opaque_piece_percent": 44, "daylight_through_a_10_nm_film_percent": 29, "absorption_of_a_small_sphere_in_water_um2_per_um3": {"400 to 700 nm": 15, "700 to 1350 nm": 6.1}, "mean_interband_ε2_from_800_to_2500_nm": 44}, "ground_state": {"method": "r²SCAN", "program": "dft", "energy_above_hull_meV_per_atom": 15, "magnetic_order": "none"}, "notes_on_the_results": {"notes": ["The mean ε₁ first rises through zero at 0.33 eV, but with an ε₂ of 92 that is too damped to count as a plasmon. The lowest zero that is sharp, or has little loss, is the plasmon at 13.61 eV.", "Up to 8 eV, the mean ε₂ of the transitions between bands has local peaks of 75 at 0.5 eV and 18 at 4.2 eV. It is already over 1 at 0.3 eV, the lowest energy that is looked at, so no onset is given. A clear window, in which it stays under 1 just above the plasmon, is looked for only where the plasmon lies under 5 eV.", "Between 0.5 and 5 eV, a small sphere of it in water absorbs with its most prominent peak at 3.12 eV, where its cross-section for each volume is 32 μm² per μm³ and ε is −0.69 + 9.8i. By 5 eV that cross-section has risen further, to 63. The sphere's plasmon needs ε₁ near −3.5 and a small ε₂."]}, "run_times": {"this_property": ["r²SCAN single point with independent-particle optics (4 atoms, 1,024 k-points, 65 bands, k·p interpolation between the k-points): 24 s on 4 vCPUs (AMD EPYC)."]}}